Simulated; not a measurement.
{"formula": "MgTa2O6", "space_group": "P4_2/mnm", "property": "point defect", "of": {"defect": "interstitial Ta"}, "method": {"name": "DD-RSH-CAM supercell at one k-point, with the atoms held where r²SCAN left them after a search in PBEsol, and corrected for its size", "program": "VASP 6.6.1, with our DFT code for the band gap and the permittivities, and pydefect 0.10.1 for the correction", "known_error": "This sort of defect wasn't checked systematically, but donors' levels deeper than 0.1 eV were 0.4 eV from measured ones on average, and anion vacancies' 0.2 eV."}, "notes": ["Charges from +5 to −1 were calculated, in a supercell of 90 atoms whose images lie 10.3 Å apart. There, at one mean-value k-point, away from Γ, VASP relaxed 18 defect structures with PBEsol, and then, with r²SCAN, the best at each charge that the defect held. A relaxation stops, often at its first step in the second functional, once it is predicted to gain under 4 meV more in the first or 8 meV in the second, and that gain is counted. One that runs out of steps may have up to 50 meV left. The size correction (after Kumagai and Oba) uses a static permittivity of 31 to 32 by axis.", "Each charge's spin was chosen in PBEsol, at a k-point that splits degenerate levels, so a higher one may be the true one. Only its likeliest places were calculated, so a lower one may have been missed. Only the nearest neighbours are listed, so longer bonds may be left out.", "The remaining notes are on the crystal's structure and ground state.", "A real form can lie above another if it is made at high pressure or temperature. DFT can also misrank two forms, as r²SCAN puts rutile above anatase, and hcp Co above bcc.", "In a wide-gap oxide of Ti, V, Nb, Ta, Mo or W, the gap in r²SCAN is typically 0 to 15% below the measured edge of absorption, by our tests."], "caution": "Some of these results are doubtful; see the notes after them.", "structure": {"cell": {"a": 4.724, "c": 9.191}, "sites": [["Mg", "2a", 0, 0, 0], ["Ta", "4e", 0, 0, 0.3322], ["O", "4f", 0.3106, 0.3106, 0], ["O", "8j", 0.2977, 0.2977, 0.3244]], "relaxed_in": "r²SCAN", "starting_structure": "a measured one from the Crystallography Open Database"}, "values": {"host_band_gap_eV": 5.56, "stable_charges": [5, 3, 1, 0, -1], "further_charges_may_be_stable": true, "transition_levels": [{"charges": "+5/+3", "above_valence_band_eV": 4.07, "below_conduction_band_eV": 1.49}, {"charges": "+3/+1", "above_valence_band_eV": 4.18, "below_conduction_band_eV": 1.38}, {"charges": "+1/0", "above_valence_band_eV": 4.55, "below_conduction_band_eV": 1.01}, {"charges": "0/-1", "above_valence_band_eV": 4.93, "below_conduction_band_eV": 0.62}]}, "ground_state": {"method": "r²SCAN", "program": "our DFT code", "energy_above_hull_meV_per_atom": 6, "magnetic_order": "none"}, "notes_on_the_results": {"notes": ["VASP then ran DD-RSH-CAM on seven of the defect's structures and on the perfect cell, with the atoms held. Those are the states that were stable in r²SCAN or might become so, and the hybrid hasn't tested any other charge. The valence-band top is the perfect cell's highest level, moved by r²SCAN's step from its k-point to the true top, and the gap of 5.6 eV is DD-RSH-CAM's by our DFT code. These values leave out spin–orbit coupling, which hardly changes the ground state's gap. DD-RSH-CAM's share of exact exchange falls from 100% at short range to 21% at long range, which is the inverse of the crystal's electronic permittivity, and is half way between at 0.3 Å. Where a band edge is made of d levels whose shell isn't full, DD-RSH-CAM's gap can be far too wide: by 1 to 3 eV in the monoxides from MnO to NiO (Liu et al., 2020, J. Phys.: Condens. Matter 32, 015502). In our tests it is 0.7 eV too wide in TiO₂, whose shell is empty, and in LiCoO₂, whose cobalt has no moment, it is 6.5 eV where HSE06 gives 4.2.", "As the Fermi level rises through the gap, the defect's charge goes from +5 to +3, then +1, then 0, then −1. (+5/+3) lies 4.07 eV above the valence-band top and 1.49 eV below the conduction-band bottom. It takes more than one electron at once (negative U), and there the charge +4 lies 0.15 eV higher. (+3/+1) lies 4.18 eV above the valence-band top and 1.38 eV below the conduction-band bottom. It takes more than one electron at once, but there the charge +2 lies 0.10 eV higher, so near that a negative U isn't shown. (+1/0) lies 4.55 eV above the valence-band top and 1.01 eV below the conduction-band bottom. (0/−1) lies 4.93 eV above the valence-band top and 0.62 eV below the conduction-band bottom.", "Counting from the valence-band top, the study from r²SCAN's energies, in HSE06's gap of 4.4 eV, has (+5/+3) at 3.24 eV; (+3/+1) at 3.45 eV; (+1/0) at 3.72 eV; (0/−1) at 3.98 eV. That puts (+5/+3) 1.17 eV, (+3/+1) 0.96 eV, (+1/0) 0.69 eV and (0/−1) 0.43 eV below HSE06's conduction-band bottom.", "At a charge of +3, it has 6 O at 2.01 to 2.11 Å. At a charge of +1, it has 6 O at 2.06 to 2.15 Å. At a charge of +5, it has 6 O at 1.89 to 2.17 Å, and one Mg atom has moved 1.4 Å away from it. At a charge of 0, with one unpaired electron and 82% of the atoms' spin on three Ta, it has 6 O at 2.10 to 2.18 Å. At a charge of −1, it has 6 O at 2.09 to 2.20 Å.", "At a charge of −1, DD-RSH-CAM leaves a force of 1.1 eV/Å, net of any in the perfect cell, on an atom, so that state might gain up to some tenths of an eV by relaxing.", "Where Ta has a partly filled d or f shell, its levels are less sure, since its structures and spins are r²SCAN's, and a hybrid too can misplace such a shell. At a charge of +5 the correction for the cell's size is 2.2 eV. It takes the charge as a point, and hasn't been tested here at so high a charge, so what rests on that state is less sure than usual.", "In the study in r²SCAN, the last electron at a charge of −1 is bound hardly more deeply, if at all, than one that traps itself in the perfect crystal, which gains 0.30 eV with its self-interaction avoided. So it may belong or pass to the host, and that charge may not be stable.", "The remaining notes are on the crystal's structure and ground state.", "The crystal lies 6 meV per atom above another structure of this formula, one built by analogy with a form of CdTa₂O₆, in space group Pbcn."]}, "run_times": {"this_property": ["Our DFT code, r²SCAN DFPT permittivity and Born charges with their ground state (18 atoms, 75 k-points, further k-points of its own for the field's response): 29 s on 4 vCPUs (Intel Xeon 6975P-C).", "Our DFT code, RPA@r²SCAN dielectric matrix at one q-point with its ground state (18 atoms, 4 k-points, 856 empty bands, 150 eV screening cutoff): 18 s on 16 vCPUs (AMD EPYC).", "Our DFT code, DD-RSH-CAM single point (18 atoms, 32 k-points): 27 s on 16 vCPUs (AMD EPYC).", "Our DFT code, DD-RSH-CAM's screened stand-in single point with band energies (18 atoms, 32 k-points, bands at 1 k-point): 32 s on 16 vCPUs (AMD EPYC).", "Our DFT code, r²SCAN single point (18 atoms, 75 k-points): 5 s on 4 vCPUs (Intel Xeon 6975P-C).", "Our DFT code, HSE06 single point with band energies (18 atoms, 32 k-points, bands at 1 k-point): 23 s on 16 vCPUs (AMD EPYC).", "Our DFT code, r²SCAN single point with band energies (18 atoms, 108 k-points, bands at 4 k-points): 11 s on 4 vCPUs (AMD EPYC).", "Our DFT code, r²SCAN DFPT Γ-point phonons, permittivity and Born charges with their ground state (18 atoms, 75 k-points, further k-points of its own for the field's response): 22 s on 16 vCPUs (AMD EPYC).", "pydefect, finite-size charge corrections, 28 runs: 2 to 3 s each on 4 vCPUs, summing to 63 s.", "Its runs, timed or not, include those on the perfect crystal, and the semilocal search for the defect's structures."]}}